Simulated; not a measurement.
{"property": "how strain changes a hop's barrier", "host": "β-Ga2O3", "formula": "Ga2O3", "defect": "Sn on a site of Ga paired with a vacancy of Ga", "symbol": "Sn_Ga–v_Ga", "method": "Plane-wave PAW DFT, in a supercell of 170 sites with one k-point away from Γ, Gaussian smearing of 0.01 eV and no symmetry, at 0 K and without vibrations, dispersion or spin–orbit coupling. The starts are the lowest form and the highest saddle of the lowest path for long-range travel that a search with elastic bands had found in r²SCAN, without strain and with an older build. That path keeps the vacancy within 4.5 Å of the guest. r²SCAN relaxed the atoms to 0.005 eV/Å without strain, and to 0.01 at each strain of the series. The saddle, to twice those forces, came from a minimum-mode search that tested its curvature and order once but not its ends, and was mostly followed by relaxations across that mode and our own Newton steps along it. HSE06 and PBEsol each moved the atoms again, without strain. Each method has its own lattice and elastic constants, and its cutoff's middle is 570 eV in r²SCAN, 510 eV in HSE06 and 510 eV in PBEsol. Each relaxed cell was searched for lower electronic states. A strained one starts from the unstrained structure and magnetic order, so another form may come lower under strain. Dipoles come from the stress less the perfect supercell's, averaged over the defect's own symmetry. Charged formation energies have Kumagai and Oba's correction, with r²SCAN's static permittivity and its slope in the strain. Their dipoles take the band edge's own slope, in place of the program's estimated offset. A barrier is a plain difference of energies.", "known_error": "This kind missed its check against measurements. The main methods missed five measured migration volumes, all small, by 93% of their mean size on average. Only one was in a host with a gap, germanium, where r²SCAN has the right sign but over twice the size. No saddle's anisotropy was checked. A migration volume can depend on the supercell's size, mostly in oxides and Ge. In r²SCAN a larger supercell changed 13 of 77 migration volumes by over 10% and 0.5 Å³, with a median of 19% among those. Ten of them were among the 32 in oxides, and two among the five in Ge.", "definitions": "Strain and stress are positive in tension. The conventional cell's a lies along x and its b in the plane of x and y, and tensors are listed as xx, yy, zz, yz, xz and xy. The elastic dipole is minus the formation energy's slope in the strain, with the atoms' chemical potentials fixed. The relaxation volume is that energy's slope in the pressure, where 1 Å³ is 6.24 meV/GPa. It's the crystal's change of volume at a fixed number of sites. An atom's listed neighbours are only its nearest, and may leave out bonds that are over about a tenth longer. So these volumes and the series leave out the new site that a vacancy's atom may take elsewhere, which its formation volume and enthalpy would include. A charged defect's values depend on where its electrons go, and have the Fermi level tied to the valence band's top unless they name the conduction band. Where a strain splits either edge, dipoles and slopes take its mean. The barrier is the saddle's energy over the lowest form's, which needn't lie beside it, and leaves out the defect's formation. The migration dipole is the saddle's less the mean over the lowest form's orientations, and a positive migration volume means that pressure raises the barrier. Under biaxial strain the crystal is a film on the named plane with a free face, and under uniaxial stress a bar along the named direction with free sides, both by linear elasticity.", "notes": ["In the search its energy depended noticeably on the supercell's size.", "This charge needn't be the stable one at a given Fermi level.", "Without strain, one such path runs only along one line, or any equivalent one, and the search found none as low that spreads further."], "host_crystal": {"space_group": "C2/m", "a_b_c_Å": {"r²SCAN": [12.256, 3.04, 5.809], "HSE06": [12.279, 3.042, 5.808], "PBEsol": [12.279, 3.047, 5.81]}, "β_in_r²SCAN_degrees": 103.8, "volume_per_atom_Å3": {"r²SCAN": 10.51, "HSE06": 10.53, "PBEsol": 10.56}, "bulk_modulus_GPa": {"r²SCAN": 181, "HSE06": 181, "PBEsol": 168}, "elastic_constants_in_r²SCAN_GPa": {"C11": 243, "C12": 126, "C13": 138, "C15": -20, "C22": 355, "C23": 84, "C25": 13, "C33": 355, "C35": 9, "C44": 55, "C46": 19, "C55": 74, "C66": 99}, "band_gap_eV": {"r²SCAN": 3.02, "HSE06": 4.19, "PBEsol": 2.23}, "gap_under_pressure_meV_per_GPa": {"r²SCAN": 45.0, "HSE06": 46.3, "PBEsol": 45.6}}, "lowest_form": {"charge": -2, "net_spin_μB": 0, "structure_in_r²SCAN": {"point_group_within_0.1_Å": "2/m", "in_words": "One Sn lies between the sites, with 6 O at 2.01 to 2.06 Å. A site of Ga, which in the perfect crystal has 4 neighbours at a mean 1.84 Å, is empty, with 4 O at 1.88 to 1.99 Å from its middle. A second has the same distances.", "nearest_atoms_Å": ["Sn 0.00 0.00 0.00", "O 0.28 1.49 -1.40", "O -0.28 -1.49 1.40", "O -0.28 1.50 1.39", "O 0.28 -1.50 -1.39", "O -1.87 0.01 -0.74", "O 1.87 0.00 0.74", "O -2.80 -0.01 2.57", "O 2.80 0.01 -2.57"]}, "Bader_charges_and_volumes_in_r²SCAN": "Sn +2.58 e and 9.5 Å³; the perfect host's Ga +1.99 e and 7.7 Å³; the perfect host's O -1.33 e and 12.4 Å³", "elastic_dipole_eV": {"r²SCAN": [11.9, -1.0, 13.7, 0.0, 4.6, 0.0], "HSE06": [12.2, -1.1, 14.5, 0.0, 3.9, 0.0], "PBEsol": [11.5, -0.7, 13.0, 0.0, 4.4, 0.0]}, "relaxation_volume_Å3": {"r²SCAN": 7.8, "HSE06": 8.1, "PBEsol": 8.2}, "relaxation_volume_with_the_Fermi_level_at_the_conduction_band_Å3": {"r²SCAN": -6.6, "HSE06": -6.8, "PBEsol": -6.4}}, "saddle": {"charge": -2, "net_spin_μB": 0, "structure_in_r²SCAN": {"point_group_within_0.1_Å": "m", "in_words": "One Sn lies between the sites, with 2 O at 1.88 to 1.90 Å and 2 O at 2.10 Å. One O has 1 Ga at 1.82 Å and 1 Sn at 1.88 Å, and lies 0.59 Å from a site of O, which in the perfect crystal has 3 neighbours at a mean 1.91 Å. A site of Ga, which in the perfect crystal has 6 neighbours at a mean 2.00 Å, is empty, with 6 O at 1.99 to 2.38 Å from its middle. A site of Ga, which in the perfect crystal has 6 neighbours at a mean 2.00 Å, is empty, with 3 O at 1.99 to 2.09 Å and 3 O at 2.25 to 2.38 Å from its middle. The host's other largest moves are O by 0.42 Å and Ga by 0.34 Å.", "nearest_atoms_Å": ["O -0.66 0.00 1.17", "Sn 0.45 0.00 -0.34", "Ga 0.23 0.00 2.76", "O 0.29 0.00 -2.24", "O 2.05 1.32 -0.03", "O 2.05 -1.32 -0.02", "O -1.77 -1.42 -1.18", "O -1.77 1.43 -1.19", "O -0.41 3.13 0.80", "O -0.42 -3.13 0.83", "O 0.27 -3.18 -1.88", "O 0.27 3.20 -1.91", "Ga 3.33 0.00 0.31"]}, "Bader_charges_and_volumes_in_r²SCAN": "Sn +2.50 e and 12.1 Å³; O -1.22 e and 13.3 Å³", "elastic_dipole_eV": {"r²SCAN": [9.8, 2.1, 24.8, 0.0, -3.6, 0.0], "HSE06": [11.4, 3.4, 26.4, 0.0, -3.4, 0.0], "PBEsol": [8.5, 1.6, 22.4, 0.0, -3.6, 0.0]}, "relaxation_volume_Å3": {"r²SCAN": 10.2, "HSE06": 11.6, "PBEsol": 9.6}, "relaxation_volume_with_the_Fermi_level_at_the_conduction_band_Å3": {"r²SCAN": -4.3, "HSE06": -3.2, "PBEsol": -5.1}}, "hop": {"largest_moves_between_its_ends": "Sn by (0.0, 2.8, 0.0) Å", "barrier_eV": {"r²SCAN": 2.84, "HSE06": 2.91, "PBEsol": 2.83}, "migration_dipole_eV": {"r²SCAN": [-2.1, 3.1, 11.2, 0.0, -8.2, 0.0], "HSE06": [-0.7, 4.5, 11.9, 0.0, -7.2, 0.0], "PBEsol": [-3.0, 2.2, 9.5, 0.0, -8.0, 0.0]}, "migration_volume_Å3": {"r²SCAN": 2.4, "HSE06": 3.6, "PBEsol": 1.4}, "slopes_of_the_barrier": {"meV_per_%_of_biaxial_strain": {"(0 0 1)": {"r²SCAN": 73, "HSE06": 44, "PBEsol": 81}}, "meV_per_%_of_strain_under_uniaxial_stress": {"[1 0 0]": {"r²SCAN": 96, "HSE06": 83, "PBEsol": 96}}}, "classical_rates_with_an_assumed_prefactor_of_1e13_per_s": {"at_400_°C": {"log10_of_hops_per_s": {"r²SCAN": -8.3, "HSE06": -8.8, "PBEsol": -8.2}, "factor_at_1_GPa_of_pressure": {"r²SCAN": 0.78, "HSE06": 0.68, "PBEsol": 0.86}, "range_of_the_methods_in_decades": 0.6}, "at_1000_°C": {"log10_of_hops_per_s": {"r²SCAN": 1.8, "HSE06": 1.5, "PBEsol": 1.8}, "factor_at_1_GPa_of_pressure": {"r²SCAN": 0.87, "HSE06": 0.82, "PBEsol": 0.93}, "range_of_the_methods_in_decades": 0.3}}}, "agreement_of_the_methods": "Each of the defect's volumes and slopes has 3 methods. Of the 7 that aren't close to zero, they agree on every sign, and their range is a median 18% of the largest size.", "series_in_r²SCAN": {"hydrostatic_pressure": {"volume_change_%": [-1.5, 0.0, 1.5], "pressure_GPa": [2.8, 0.0, -2.63], "lowest_form": {"mean_distance_from_Sn_to_its_6_nearest_O_Å": [2.041, 2.047, 2.052], "mean_distance_from_an_empty_site_of_Ga_to_its_neighbours_Å": [1.909, 1.927, 1.946]}, "saddle": {"mean_distance_from_Sn_to_its_4_nearest_O_Å": [2.0, 1.992, 1.988], "mean_distance_from_an_empty_site_of_Ga_to_its_neighbours_less_any_that_has_left_its_site_Å": [2.155, 2.176, 2.198]}, "barrier_eV": [2.874, 2.841, 2.795]}, "biaxial_strain_on_(0 0 1)": {"strain_%": [-2.0, -1.0, 0.0, 1.0, 2.0], "stress_GPa": [-6.97, -3.54, 0.0, 3.55, 7.05], "volume_change_per_unit_strain": 1.37, "lowest_form": {"mean_distance_from_Sn_to_its_6_nearest_O_Å": [2.035, 2.04, 2.047, 2.053, 2.06], "mean_distance_from_an_empty_site_of_Ga_to_its_neighbours_Å": [1.9, 1.913, 1.927, 1.942, 1.958]}, "saddle": {"mean_distance_from_Sn_to_its_4_nearest_O_Å": [2.006, 2.003, 1.992, 1.986, 1.984], "mean_distance_from_an_empty_site_of_Ga_to_its_neighbours_less_any_that_has_left_its_site_Å": [2.136, 2.154, 2.176, 2.2, 2.222]}, "barrier_eV": [2.659, 2.758, 2.841, 2.905, 2.951]}, "uniaxial_stress_along_[1 0 0]": {"strain_%": [-1.0, 0.0, 1.0], "stress_GPa": [-1.54, 0.0, 1.56], "volume_change_per_unit_strain": 0.38, "lowest_form": {"mean_distance_from_Sn_to_its_6_nearest_O_Å": [2.047, 2.047, 2.047], "mean_distance_from_an_empty_site_of_Ga_to_its_neighbours_Å": [1.923, 1.927, 1.931]}, "saddle": {"mean_distance_from_Sn_to_its_4_nearest_O_Å": [2.002, 1.992, 1.987], "mean_distance_from_an_empty_site_of_Ga_to_its_neighbours_less_any_that_has_left_its_site_Å": [2.169, 2.176, 2.183]}, "barrier_eV": [2.74, 2.841, 2.933]}}, "run_times": ["r²SCAN relaxation and search for lower states of the perfect supercell, in the DFT code (170 atoms): 139 s on 8 vCPUs (AMD EPYC).", "r²SCAN relaxation and search for lower states, in the DFT code (169 atoms): 154 s on 8 vCPUs (AMD EPYC).", "r²SCAN relaxations and searches for lower states under strain of the perfect supercell, in the DFT code, 3 runs (170 atoms): 254 to 506 s each on 8 vCPUs (AMD EPYC).", "r²SCAN relaxations and searches for lower states under strain, in the DFT code (169 atoms): 1,285 s on 8 vCPUs (AMD EPYC).", "r²SCAN saddle search and search for lower states, in the DFT code (169 atoms): 640 s on 8 vCPUs (AMD EPYC).", "r²SCAN saddle searches and searches for lower states under strain, in the DFT code (169 atoms): 1,104 s on 8 vCPUs (AMD EPYC).", "HSE06 relaxation and search for lower states of the perfect supercell, in the DFT code (170 atoms): 29 s on one H200.", "HSE06 relaxation and search for lower states, in the DFT code (169 atoms): 26 s on one H200.", "HSE06 saddle search and search for lower states, in the DFT code (169 atoms): 27 s on one H200.", "PBEsol relaxation and search for lower states of the perfect supercell, in the DFT code (170 atoms): 99 s on 8 vCPUs (AMD EPYC).", "PBEsol relaxation and search for lower states, in the DFT code (169 atoms): 90 s on 8 vCPUs (AMD EPYC).", "PBEsol saddle search and search for lower states, in the DFT code (169 atoms): 97 s on 8 vCPUs (AMD EPYC)."]}